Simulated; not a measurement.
{"reaction": "PtCl4 → PtCl3 + Cl", "what": "Loss of Cl from platinum tetrachloride as a radical, in the gas", "about": "Each species is calculated as one uncharged molecule in vacuum, in its lowest form found, whatever its form in a real solid, liquid or vapour. Molecules are chosen to fill series, and some have never been made.", "series": ["Loss of Cl from MCl4 as a radical, in the gas", "Loss of X from PtX4 as a radical, in the gas", "Loss of Cl from PtClₙ as a radical, in the gas"], "method": {"program": "The DFT code, in Gaussian basis sets, with all electrons and scalar relativity (X2C).", "structures": "Shapes, conformers and spins were searched with the learned potential OrbMol-v2. The lowest few of each spin were then relaxed in PBE0-D3(BJ), which also gave the harmonic vibrations. That used x2c-TZVPPall on C and H, and the energies' basis on other atoms.", "energies": "Single points on those structures, each with a search for lower electronic states, in x2c-TZVPPall (quadruple zeta from K on) with added diffuse functions, and with no counterpoise correction. Open shells are unrestricted, and so is a singlet where that lowers it. Each species has the spin that is lowest in ωB97M-V, which is the main method. ωB97M(2) is a double hybrid. Its second-order term can fail badly for a partly filled d shell, above all in the first row.", "CCSD(T)": "On restricted Hartree–Fock orbitals, in x2c-TZVPPall, plus MP2's change on going to x2c-QZVPPall with added diffuse functions. Hf to Hg instead have cc-pwCVTZ-PP and cc-pwCVQZ-PP, with core potentials. The valence is correlated, with any shells just under it, and the rest is frozen. It isn't extrapolated to a complete basis. Where CCSD(T)'s reference wasn't Hartree–Fock's lowest determinant, both runs of MP2 kept that reference, by maximum overlap. ", "thermal_terms": "An ideal gas at 1 bar, of rigid rotors with PBE0-D3(BJ)'s unscaled harmonic vibrations. The entropy of modes under about 100 cm⁻¹ is damped by Grimme's formula. Only one conformer counts, so entropies and free energies of floppy molecules are rough. All the methods share these terms, and the spin–orbit shift.", "charges_and_bond_orders": "Intrinsic charges and spin populations come from the DFT code's own form of intrinsic atomic orbitals, and bond orders are Wiberg–Mayer indices in similar orbitals.", "spin_orbit_coupling": "Its shift is that of self-consistent two-component PBE0, in a triple-zeta basis with spin–orbit core potentials on heavy atoms. A light degenerate radical has its first-order lowering instead, and a free F, Cl or Br atom has its hydride's shift plus that lowering (an atom's from the DFT code's built-in PBE atom)."}, "check_against_measurements": "This reaction counts as unchecked, as the check had too few cases like it. On 30 measured transition metals' bond enthalpies (nearly all to F, Cl or methyl, and none of them to Zr or Hf), ωB97M-V is off by a mean of 18 kJ/mol (4.8%), and passes the marks that were set beforehand.", "check_of_the_search": "Of 139 random reactions that were searched again, with 2.5 times the effort and other random starts, 0 of 263 species and 2 of 32 saddles came out over 4 kJ/mol lower. The largest fall in a barrier was 41 kJ/mol (13%). The reaction enthalpies moved by a mean of 0.1 kJ/mol (0.04%). That leaves out 1 whose repeat hadn't ended.", "doubts": ["Some of these results are doubtful; see the notes after them."], "products_less_reactants": {"enthalpy_at_298_K_kJ_per_mol": {"ωB97M-V": 165.3, "PBE0-D3(BJ)": 192.0, "r²SCAN-D4": 220.6, "ωB97M(2)": 176.7, "CCSD(T)": 163.6}, "agreement": "The 5 values agree on its sign. They span 57 kJ/mol, or 34% of ωB97M-V's.", "its_parts_kJ_per_mol": {"ωB97M-V electronic energy": 165.7, "spin–orbit shift": 1.7, "PBE0-D3(BJ) zero-point energy": -4.8, "heating to 298 K": 2.6}, "PBE0-D3(BJ)_entropy_at_298_K_J_per_mol_K": 147, "ωB97M-V_Gibbs_energy_at_1_bar_kJ_per_mol": {"298 K": 122, "500 K": 92, "700 K": 64}, "D3(BJ)_dispersion's_part_of_PBE0's_value_kJ_per_mol": 8.5}, "the_broken_bond_in_PBE0-D3(BJ)": {"ligand": "Cl", "distances_Å": {"Pt–Cl": 2.221}, "bond_order": 0.72, "relaxed_force_constant_N_per_m": 275, "ligand's_intrinsic_charge_e": -0.24, "ligand's_Bader_charge_e": -0.25, "electronic_energy_to_part_the_unrelaxed_fragments_kJ_per_mol": 206, "their_relaxation_afterwards_kJ_per_mol": {"the rest": -13, "the ligand": 0}}, "ceilings_on_the_rate": {"method": "A rough ceiling, as no path was searched: the equilibrium constant, times the rate at which the two products would rejoin if every collision of hard spheres 5 Å across did so, and at most kT/h. A barrier to rejoining, a change of spin or the need to line up makes the real rate lower, perhaps by powers of ten. It's the forward rate alone, in the high-pressure limit, so a small molecule at a reactor's pressure can be far slower, and a surface far faster. The rates aren't checked against measurements, and an error of 10 kJ/mol changes one 8-fold at 300 °C. The methods share their entropies, whose error can be tenfold too, and isn't in the spread.", "200 °C": {"log10_of_the_rate_per_s": {"ωB97M-V": -0.8, "PBE0-D3(BJ)": -3.8, "r²SCAN-D4": -6.9, "ωB97M(2)": -2.1, "CCSD(T)": -0.6}, "spread_across_methods_in_powers_of_ten": 6.3, "in_ωB97M-V": {"set_by": "the products' parting", "ΔH_kJ_per_mol": 165, "log10_of_the_prefactor_of_exp(−ΔH/RT)_per_s": 17.4}}, "300 °C": {"log10_of_the_rate_per_s": {"ωB97M-V": 2.3, "PBE0-D3(BJ)": -0.1, "r²SCAN-D4": -2.7, "ωB97M(2)": 1.3, "CCSD(T)": 2.5}, "spread_across_methods_in_powers_of_ten": 5.2, "in_ωB97M-V": {"set_by": "the products' parting", "ΔH_kJ_per_mol": 165, "log10_of_the_prefactor_of_exp(−ΔH/RT)_per_s": 17.4}}, "400 °C": {"log10_of_the_rate_per_s": {"ωB97M-V": 4.5, "PBE0-D3(BJ)": 2.4, "r²SCAN-D4": 0.2, "ωB97M(2)": 3.6, "CCSD(T)": 4.6}, "spread_across_methods_in_powers_of_ten": 4.4, "in_ωB97M-V": {"set_by": "the products' parting", "ΔH_kJ_per_mol": 165, "log10_of_the_prefactor_of_exp(−ΔH/RT)_per_s": 17.3}}}, "species": [{"species": "PtCl4", "name": "platinum tetrachloride", "formula": "Cl4Pt", "spin": "triplet", "⟨S²⟩_in_ωB97M-V": 2.012, "spins_tried": ["singlet", "triplet", "quintet"], "electronic_energies_of_other_low_spins_over_this_one_kJ_per_mol": {"broken-symmetry singlet (a mixture of spins, with ⟨S²⟩ = 1.01 in ωB97M-V)": {"ωB97M-V": 10.9, "PBE0-D3(BJ)": 9.1, "r²SCAN-D4": 7.9, "ωB97M(2)": 9.8}}, "starts_relaxed": {"by the learned potential": 42, "by DFT, until clearly higher": 16}, "in_PBE0-D3(BJ)": {"bonds_to_the_centre": [{"ligand": "Cl", "count": 4, "distances_Å": {"Pt–Cl": 2.22}, "bond_order": 0.72, "relaxed_force_constant_N_per_m": 275, "ligand's_intrinsic_charge_e": -0.24}], "angles_degrees": {"Cl–Pt–Cl": [90, 180]}, "centre's_charge_e": {"intrinsic": 0.98, "Bader": 0.99}, "centre's_intrinsic_spin_population": 0.83, "dipole_moment_D": 0.0, "highest_filled_level_eV": -8.7, "orbital_gap_eV": 2.26, "zero_point_energy_kJ_per_mol": 13.6, "entropy_at_298_K_J_per_mol_K": 372, "strongest_harmonic_infrared_bands_[cm⁻¹,km/mol]": [[106, 1], [403, 102]], "atoms_Å": "Pt 0.000 0.000 0.000; Cl 2.099 -0.261 0.676; Cl -2.099 0.261 -0.675; Cl 0.019 2.090 0.749; Cl -0.018 -2.090 -0.749"}}, {"species": "PtCl3", "name": "platinum trichloride", "formula": "Cl3Pt", "spin": "doublet", "⟨S²⟩_in_ωB97M-V": 0.755, "spins_tried": ["doublet", "quartet"], "starts_relaxed": {"by the learned potential": 34, "by DFT, until clearly higher": 11}, "in_PBE0-D3(BJ)": {"bonds_to_the_centre": [{"ligand": "Cl", "count": 2, "distances_Å": {"Pt–Cl": 2.189}, "bond_order": 0.74, "relaxed_force_constant_N_per_m": 286, "ligand's_intrinsic_charge_e": -0.31}, {"ligand": "Cl", "count": 1, "distances_Å": {"Pt–Cl": 2.155}, "bond_order": 0.92, "relaxed_force_constant_N_per_m": 312, "ligand's_intrinsic_charge_e": -0.17}], "angles_degrees": {"Cl–Pt–Cl": [106, 148]}, "centre's_charge_e": {"intrinsic": 0.79, "Bader": 0.81}, "centre's_intrinsic_spin_population": 0.48, "dipole_moment_D": 0.15, "highest_filled_level_eV": -8.11, "orbital_gap_eV": 2.56, "zero_point_energy_kJ_per_mol": 8.8, "entropy_at_298_K_J_per_mol_K": 353, "strongest_harmonic_infrared_bands_[cm⁻¹,km/mol]": [[397, 9], [408, 66], [421, 14]], "atoms_Å": "Pt 0.000 0.000 0.000; Cl 0.832 1.197 1.633; Cl -0.025 -2.037 0.703; Cl -0.817 -0.045 -2.031"}}, {"species": "Cl", "name": "chlorine atom", "formula": "Cl", "smiles": "[Cl]", "spin": "doublet", "⟨S²⟩_in_ωB97M-V": 0.752}], "notes_on_the_results": {"doubts": ["CCSD(T) is unsure for PtCl4, whose T1 diagnostic is 0.043.", "The DFT code warned of PtCl4 in CCSD(T) (reference not lowest), so that method's value is less sure."]}, "run_times": ["search over shapes, conformers and spins, with the learned potential OrbMol-v2, 2 runs (4 to 5 atoms): 24 to 36 s each on 4 vCPUs (AMD EPYC).", "PBE0-D3(BJ) relaxations and vibrations, in the DFT code, 3 runs (1 to 5 atoms): 5 to 6,267 s each on 4 vCPUs (AMD EPYC, Intel Xeon).", "single points in four functionals, with PBE0's charges and bond orders, in the DFT code, 4 runs (1 to 5 atoms): 7 to 372 s each on 4 vCPUs (AMD EPYC, Intel Xeon).", "PBE0 single points without and with spin–orbit coupling, in the DFT code, 3 runs (2 to 5 atoms): 3 to 120 s each on 4 vCPUs (AMD EPYC).", "CCSD(T) in a triple-zeta basis, and MP2 in a quadruple-zeta one, in the DFT code, 2 runs (5 atoms): 2,177 to 3,240 s each on 16 vCPUs (AMD EPYC, Intel Xeon).", "CCSD(T) in a triple-zeta basis, and MP2 in a quadruple-zeta one, in the DFT code (4 atoms): 445 s on 8 vCPUs (AMD EPYC).", "CCSD(T) in a triple-zeta basis, and MP2 in a quadruple-zeta one, in the DFT code (1 atoms): 4 s on 4 vCPUs (AMD EPYC).", "PBE0-D3(BJ) single points of the two unrelaxed fragments, in the DFT code (4 atoms): 26 s on 4 vCPUs (AMD EPYC)."]}